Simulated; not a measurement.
{"formula": "SrNi2(AsO4)2", "space_group": "R-3", "property": "lattice thermal conductivity", "of": {"temperature_K": 600}, "method": {"name": "the phonons' Boltzmann equation with three-phonon, four-phonon and isotope scattering but none by spins, and wave-like tunnelling between branches, on forces from r²SCAN+U", "program": "The DFT code, phono3py 4.13 and FourPhonon 1.3, with our own scripts for the force constants", "known_error": "In our tests near 300 K, some in PBEsol, crystals that were too anharmonic for this method or had imaginary modes came out at 0.3 to 4 times the measured value."}, "notes": ["The crystal is taken as perfectly ordered, and any mixing of its elements on one kind of site, as in a solid solution, would usually lower the conductivity, and greatly if their masses differ widely.", "Wavevectors q are in the reciprocal axes of the conventional cell.", "The remaining notes are on the crystal's structure and ground state.", "In our tests on oxides of divalent Mn or Ni, the gap in r²SCAN with a U was mostly too narrow, by up to 1.8 eV.", "r²SCAN+U can choose the wrong magnetic order, or give one to a crystal that really has none."], "caution": "Some of these results are doubtful; see the notes after them.", "structure": {"cell": {"a": 4.939, "c": 22.306}, "sites": [["Sr", "3a", 0, 0, 0], ["Ni", "6c", 0, 0, 0.17], ["As", "6c", 0, 0, 0.4216], ["O", "6c", 0, 0, 0.3474], ["O", "18f", 0.0113, 0.3308, 0.1123]], "relaxed_in": "r²SCAN+U (U = 2.4 eV on Ni)", "starting_structure": "a calculated one from the Open Quantum Materials Database"}, "values": {"conductivity_W_per_m_K": null}, "ground_state": {"method": "r²SCAN+U", "program": "dft", "energy_above_hull_meV_per_atom": 5, "magnetic_order": "antiferromagnetic"}, "notes_on_the_results": {"notes": ["The conductivity isn't settled, since at 600 K the calculated widths of its phonons are on average 11.1% of their frequencies, and we trust this perturbation theory only up to 8%. Without four-phonon scattering, whose calculated rates are unsure once they are so high, the mean width would be 5.7%. The fitted force constants give no imaginary phonon.", "The solution itself came to 1.09 W/(m K), as a mean over directions. That and the figures below may be far off, and count as no values. In our tests, crystals that were too anharmonic mostly came out at 0.4 to 0.9 times their measured conductivities, but CuI at 4 times. The force constants were fitted to the forces in 54 randomly displaced supercells, with Born charges found by perturbation theory with PBEsol+U, on the crystal as relaxed in that, with a U of 6.2 eV on Ni.", "By direction, the solution came to 1.19 W/(m K) in the plane of a and b, and 0.89 along c.", "The forces are those of the antiferromagnetic state that was calculated, at 0 K. Its spins then have less symmetry than the crystal, so the fit averages the force constants over their domains, and misses the harmonic forces by 0.9%. Heat that the spins carry is left out, and so is their scattering of phonons. That scattering would lower the lattice's part, above all where the spins are disordered. In our test at 300 K, MnF₂, MnO and MnTe, and NiO and Fe₂O₃ with a U, came out at 0.7 to 1.4 times their measured conductivities, but Cr₂O₃ at 3.4 times.", "The heat capacity is 3.13 MJ/(m³ K). In displacements as large as classical thermal motion's, the cubic forces are 22% of the harmonic ones. The strongest bonds set that figure, which says little of a loosely held atom. Over all the modes, most of which carry little heat, the phonons' widths are on average 11.1% of their frequencies, and would be 5.7% without four-phonon scattering. Four-phonon collisions make 33% of the scattering of those that carry the heat.", "Half of the heat is carried by phonons below 132 cm⁻¹, and nine tenths below 414, in a spectrum that reaches 920 and whose widest gap runs from 501 to 751. Half is carried by free paths of over 0.69 nm, in modes that hold 5.7% of the heat capacity. Half is carried by phonons that are faster than 1.9 km/s, and half by those that live longer than 0.40 ps. These medians follow whichever modes still carry the heat, so more scattering can raise them.", "By frequency, in steps of 50 cm⁻¹ from zero, the shares of the heat are 28, 12, 15, 13, 10, 5, 0, 5, 3 and 5%, with 4% above 500. By branch, counted from the lowest at each wavevector, the first 6 carry 18, 11, 6, 3, 6 and 7%, and the other 33 together 50%.", "These are the 8 modes with the largest shares of the heat on this mesh of 729 wavevectors, each with its number of equivalent wavevectors, its frequency, speed and lifetime, and their joint share: branch 1 at q = (0, 1/9, 1/3), ×6, 25 cm⁻¹, 2.6 km/s, 8.4 ps, 3.9%; branch 1 at q = (1/9, 0, 0), ×6, 26 cm⁻¹, 3.0 km/s, 4.8 ps, 3.7%; branch 3 at q = (0, 0, 1/3), ×2, 18 cm⁻¹, 3.5 km/s, 13 ps, 2.3%; branch 2 at q = (1/9, 0, 0), ×6, 28 cm⁻¹, 3.1 km/s, 2.5 ps, 2.1%; branch 1 at q = (1/9, 0, 1/3), ×6, 26 cm⁻¹, 2.6 km/s, 3.5 ps, 1.7%; branch 2 at q = (0, 1/9, 1/3), ×6, 30 cm⁻¹, 2.8 km/s, 3.0 ps, 1.6%; branch 3 at q = (1/9, 0, 0), ×6, 52 cm⁻¹, 5.5 km/s, 0.51 ps, 1.3%; branch 2 at q = (0, 0, 1/3), ×2, 15 cm⁻¹, 2.9 km/s, 9.2 ps, 1.2%. The modes nearest Γ also stand for the longer waves that the mesh misses, so their shares, and those of the lowest frequencies, depend on the mesh. The four-phonon rates are sampled at random, so the lifetime and share of a mode that is scattered mostly that way can be far off.", "It would be 43% higher without four-phonon scattering, the same with one isotope of each element, and the same by relaxation times, which treat every collision as resisting the flow. Tunnelling between modes gives 52% of it, or 0.56 W/(m K), which is left out of the shares of the heat above. Our own correction for the longest sound waves, which phono3py's mesh samples poorly, gives 4% of the conductivity. In grains of 100 nm, whose walls scatter every phonon, it is 1.07 W/(m K), or 98% as much. That includes 0.56 W/(m K) of tunnelling, which was calculated again with the walls' scattering added to the modes' widths. Of the heat in those grains, tunnelling aside, half is carried below 140 cm⁻¹ and nine tenths below 423, and the lowest three branches carry 32%. With tunnelling, the conductivity within such a grain is 1.17 W/(m K) along a, 1.17 along b and 0.87 along c. Tunnelling isn't calculated again for the mean values without four-phonon scattering and with one isotope of each element, but is held at 0.56 W/(m K).", "By the fitted force constants, the lowest optical mode at Γ is 67 cm⁻¹, moving the atoms mostly perpendicular to c, with 80% of its kinetic energy on Sr and 10% on O; and the lowest mode of the waves that double the cell, at q = (0, 0, 3/2), is 54 cm⁻¹, moving the atoms mostly perpendicular to c, with 96% of its kinetic energy on Sr. A mode can be low because its atoms are heavy, so these shares needn't show which atom is held most loosely.", "At 600 K its phonons are strongly damped. Heat then also shifts their frequencies, which is left out, and can change the value by a third or more.", "A separate calculation of its harmonic spectrum, by frozen waves, found no imaginary mode at its own wavevectors."]}, "run_times": {"this_property": ["Drawing of randomly displaced supercells: 2 s on 4 vCPUs (AMD EPYC).", "r²SCAN+U single point, 58 runs (spin-polarised): from 21 s (78 atoms, 4 k-points) to 2.8 min (104 atoms, 4 k-points) on 16 vCPUs, summing to 49 min.", "PBEsol+U single point (26 atoms, 36 k-points, spin-polarised): 9 s on 16 vCPUs (AMD EPYC).", "PBEsol+U single point (26 atoms, 128 k-points, spin-polarised): 4 s on one H100 GPU.", "PBEsol+U relaxation (26 atoms, 36 k-points, spin-polarised, 6 steps): 32 s on 4 vCPUs (Intel Xeon 6975P-C).", "PBEsol+U single point with band energies (26 atoms, 128 k-points, bands at 154 k-points, spin-polarised): 2.2 min on 4 vCPUs (Intel Xeon 6975P-C).", "PBEsol+U single point with band energies (26 atoms, 128 k-points, bands at 7 k-points, spin-polarised): 4 s on one H100 GPU.", "PBEsol+U DFPT permittivity and Born charges with their ground state (26 atoms, 36 k-points, further k-points of its own for the field's response, spin-polarised): 86 s on 16 vCPUs (AMD EPYC).", "phono3py and FourPhonon, phonon Boltzmann transport with three-phonon scattering and randomly sampled four-phonon processes, after a fit of force constants to given forces (13 atoms, 729 three-phonon q-points): 4.6 min on 16 vCPUs (AMD EPYC).", "Together these used 15 vCPU-hours and 7 s of an H100."]}}